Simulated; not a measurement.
{"fragment": "SiH3SiH2", "formula": "Si2H5", "covered_by": "iPr-amd*, 2 in the cell, or 1.3 a nm²", "abbreviations": {"iPr-amd": "N,N'-diisopropylacetamidinate, C8H17N2"}, "face": "NiSi(111)", "about": "Part of a network of reactions for the thermal atomic layer deposition of NiSi on itself. The slab was cut from the crystal at rev-vdW-DF2's lattice (a = 5.156, b = 3.364, c = 5.600 Å), and is 8.2 Å thick, with its lowest 57% of atoms held and Ni and Si outermost. In rev-vdW-DF2 it had the lowest surface energy, by only 1 to 3%, of 39 endings of 9 low-index faces that aren't polar, each in its smallest cell, at chemical potentials midway between those of the film's equilibria with its two neighbouring solids. In rev-vdW-DF2's tests of this slab with Cl, CO and an adatom, a finer k-mesh than the energies' moved an energy of adsorption by up to 0.01 eV (0.8%), a wider cell (where the site was the same) by 0.009 eV (0.7%), and more held layers by 0.03 eV (2.3%), where the percentages are of those energies' mean size.", "method": "Plane-wave PAW DFT in our DFT code. rev-vdW-DF2 made the structures and vibrations, from starts that learned potentials proposed, and r²SCAN+rVV10, optB88-vdW and RPBE are single points on those structures. optB88-vdW is close kin to rev-vdW-DF2, so their agreement shows little. RPBE has no dispersion, so it binds large fragments too weakly, to the slab and to each other. A star marks what is adsorbed. Energies are electronic, with no zero-point energy unless they say so. PET-MAD ran with D3 dispersion. The slab is Ni56Si64, with its lowest 68 atoms held, in a cell of 1.54 nm² by 27.5 Å, with a dipole correction. Its k-mesh is 2×2 shifted for structures and 3×3 shifted for energies, which are extrapolated from a Gaussian smearing of 0.2 eV. Each energy had a search for lower electronic states. rev-vdW-DF2's also tested for a magnet, and the other methods have spin only where it found one. In a bond or a structure the slab's atoms are marked (s) and the layer's (l), and z is from the slab's highest atom under the layer alone. Atoms count as bonded within 1.22 times the sum of their covalent radii plus 0.1 Å, and hollows of different stacking aren't told apart. Wavenumbers are with the slab held still, so by the reduced mass the stretch of a bond to one of its atoms is too low, by up to about half where that atom is much the lighter. The layer is held still too, so the stretch of a heavy atom's bond to one of its light atoms can be several times too low. The layer's copies are spectators, and whatever the equation names is added to them. Every structure has that same count, which stay whole on the slab but are arranged anew, and its energy is taken against the layer alone, as its own search arranged it, which needn't be the lowest way. What is added can squeeze the spectators into the rest of a small cell, which can cost more than on a wide face at this coverage. Only a metal atom that is added, bare or in a complex, may bond to spectators, and not if one of its ligands is their like. Any other bond to one counts as another species, and so as another step. Whether such a layer would form, or last at a process's temperature, isn't tested here.", "the_layer_alone_in_rev-vdW-DF2": {"copies_by_their_bonds": {"N to 1 Ni; N to 1 Si": 2}}, "known_errors": ["Against 9 binding energies of H, O and small molecules on Ru, Rh and Ir, derived from measurements, the mean absolute error was 0.33 eV (29% of the mean size) in rev-vdW-DF2, 0.49 (43%) in r²SCAN+rVV10, 0.33 (29%) in optB88-vdW and 0.29 (25%) in RPBE. In rev-vdW-DF2, all of them were too strong. RPBE's error is mostly that of NH₃ and two alkanes, which it binds too weakly or not at all. In rev-vdW-DF2, 7 differences between them of over 0.2 eV (0.61 on average) were 25% off, and 100% had the right sign. So rev-vdW-DF2 missed our pass mark (0.2 eV and 25%, with differences under 50% off and 85% right in sign). Trends between faces are barely tested. No measured case had a halogen, a precursor or a large ligand, or was on Mo or a compound.", "That check is of clean faces. Among spectators only two values were checked, water's binding among O on Ru and CO's barrier to burning among O on Rh (with 0.44 of a layer, against the measured 0.5), and the mean absolute error was 0.18 eV (20% of the mean size) in rev-vdW-DF2, 0.33 (37%) in r²SCAN+rVV10, 0.18 (21%) in optB88-vdW and 0.27 (30%) in RPBE. These are too few for a pass.", "A lower arrangement may exist. A fragment that is no step's reactant has seldom had such a start.", "Of 161 random states and tops on covered faces, a search twice as long from another seed found one lower by over 0.1 eV for 29 (18%), by 1.12 eV at most, and only a higher one for 25. It found one for 1 of the 2 that had none.", "In 14 random cases with no spin in the narrower cells, VASP's r²SCAN+rVV10 gave the saddles' heights over their two ends within 0.008 eV of this program's on average (1.0% of their mean size), and 0.04 eV at worst."], "search": "The learned potential PET-MAD relaxed 64 starts, and then 48 changes to the lowest. Some were set aside, as a spectator broke up (5 starts). Another learned potential relaxed the lowest again. DFT relaxed 4 of the proposed structures.", "reaction": "2 SiH4(g) → SiH3SiH2* + 1.5 H2(g)", "its_energy_eV": {"covered": {"rev-vdW-DF2": -1.06, "r²SCAN+rVV10": -1.26, "optB88-vdW": -1.13, "RPBE": 0.24, "range": "1.50 eV, 163% of their mean size (0.20 eV without RPBE)", "signs": "differ, but only by RPBE's"}, "clean": {"rev-vdW-DF2": -0.99, "r²SCAN+rVV10": -1.07, "optB88-vdW": -1.01, "RPBE": -0.38}}, "rise_from_the_clean_face_eV": {"rev-vdW-DF2": -0.07, "r²SCAN+rVV10": -0.19, "optB88-vdW": -0.13, "RPBE": 0.62, "range": "0.81 eV, 321% of their mean size (0.12 eV without RPBE)", "signs": "differ, but only by RPBE's"}, "in_rev-vdW-DF2": {"bonded": "Si to 1 Si", "bonded_on_the_clean_face": "Si to 1 Si", "bonds_to_the_slab_Å": {"Si1–Si(s)": [2.37]}, "own_bonds_Å": {"Si1–H2": 1.5, "Si1–H3": 1.5, "Si1–Si4": 2.35, "Si4–H5": 1.5, "Si4–H6": 1.5, "Si4–H7": 1.5}, "bader_charge_e": -0.12, "bader_charges_e": {"Si1": 1.27, "H2": -0.64, "H3": -0.65, "Si4": 1.86, "H5": -0.65, "H6": -0.66, "H7": -0.66}, "work_function_eV": {"the_layer_alone": 3.34, "with_it": 3.58}, "wavenumbers_cm-1": "32 66 98 104 139 249 326 423 464 486 653 670 838 880 912 913 2074 2085 2107 2130 2144", "to_the_nearest_spectators_Å": ["Si1–H(l) 3.29", "Si4–H(l) 3.71"], "structure_Å": "Si1 0.00 0.00 2.21; H2 0.28 1.48 2.17; H3 1.11 -0.60 3.02; Si4 -1.93 -0.36 3.50; H5 -2.10 -1.82 3.76; H6 -1.77 0.31 4.84; H7 -3.18 0.16 2.88; Si(s) 0.10 -0.86 -0.01; H(l) 1.46 -2.95 2.21; H(l) -2.76 3.20 2.85"}, "notes": ["Some of the clean face's values are from a cell of another width."], "run_times": ["a search for a fragment's layers with the learned potential PET-MAD (228 atoms): 4,192 s on 16 vCPUs (AMD EPYC).", "anneals by molecular dynamics, and relaxations with a learned potential, and not DFT (174 atoms): 88 s on one shared H100.", "relaxations with a learned potential, and not DFT, 2 runs (174 to 181 atoms): 2 s each on one shared H100.", "rev-vdW-DF2 relaxation of a slab in our DFT code, 8 runs (174 to 181 atoms): 318 to 681 s each on 16 vCPUs (AMD EPYC).", "rev-vdW-DF2 single point on a slab in our DFT code, with a search for lower electronic states, 3 runs (174 to 181 atoms): 90 to 1,047 s each on 16 vCPUs (AMD EPYC).", "a search for a fragment's poses with the learned potential PET-MAD (127 atoms): 267 s on 16 vCPUs (AMD EPYC).", "a search for a fragment's poses among spectators with the learned potential PET-MAD (181 atoms): 1,911 s on 16 vCPUs (Intel Xeon).", "r²SCAN+rVV10 single point on a slab in our DFT code, with a search for lower electronic states, 2 runs (174 to 181 atoms): 438 to 541 s each on 16 vCPUs (AMD EPYC, Intel Xeon).", "optB88-vdW single point on a slab in our DFT code, with a search for lower electronic states, 2 runs (174 to 181 atoms): 154 to 192 s each on 16 vCPUs (AMD EPYC).", "RPBE single point on a slab in our DFT code, with a search for lower electronic states, 2 runs (174 to 181 atoms): 102 to 115 s each on 16 vCPUs (AMD EPYC).", "rev-vdW-DF2 force constants of an adsorbate by finite differences in our DFT code, 2 runs (181 atoms): 513 to 694 s each on 16 vCPUs (AMD EPYC)."]}